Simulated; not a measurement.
{"material": "amorphous Si₅₀Ba₃₃Ti₁₇ oxide", "family": "silicate glasses and oxynitrides", "design": {"base": "Si", "second": "Ba", "second_percent": 33, "third": "Ti", "third_percent": 17, "fourth": null, "fourth_percent": 0, "nitrogen": 0}, "nominal_atomic_percent": {"Ba": 12.36, "O": 62.55, "Si": 18.73, "Ti": 6.37}, "method": "One cell of this glass, which learned potentials quenched from the melt and DFT then relaxed. One cell's values scatter about the glass's. Springs kept the hot anions from pairing. So fast a quench leaves more disorder than a real glass has, and the composition may really crystallise or unmix. VASP then calculated the cells in r²SCAN+rVV10 at one k-point, without spin. A cell counts as relaxed if no force is over 0.15 eV/Å. A learned potential proposes how the ions follow a strain or a field, and directions in which it slides are pinned. That can leave one cell's modulus a fifth too high. The moduli are Voigt's averages, an upper bound. Neighbours are counted within 1.32 times the cation's usual distance to its three nearest anions, and their means are over the cations. The mean bond length averages each kind of bond's median. The formation energy is from the elements' crystals and molecules, whose runs had their own cutoff and k-meshes, with no correction. The electrons' responses are plain r²SCAN's. The spectrum is of independent electrons on a finer mesh, with the empty bands raised by HSE06's shift. Tauc's line is fitted where α is 30,000 to 200,000 per cm, and no gap is given where it ends well below the cells' lowest transitions. The index is at 633 nm, from ε∞ in a finite field, with that spectrum's dispersion.", "check_against_measurements": {"summary": "Against measurements on dense films and bulk glasses of oxides and oxynitrides, this method's mean error, and its root-mean-square error in a change, were: density 1% low and 5% (45 cases); Young's modulus 18% low and 21% (29 cases); index 1% high and 3% (34 cases); dielectric constant κ 3% low and 37% (76 cases); Tauc gap 13% low and 23% (31 cases, and 1 with no value). Over amorphous materials of all sorts, they were 1% high and 2% for 50 bond lengths, and 1% high and 13% for 53 coordination numbers. No formation energy or thermal conductivity was compared.", "properties": {"density": {"bar": "met", "least_change_taken_as_resolved": "12%"}, "Young's modulus": {"bar": "missed, with an error in a change of 21% (23% among films), against a bar of 11% and 64% for predicting no change", "least_change_taken_as_resolved": "26%"}, "refractive index": {"bar": "missed, with an error in a change of 4.1% among films, against a bar of 3.5% and 19% for predicting no change", "least_change_taken_as_resolved": "7%"}, "dielectric constant κ": {"bar": "missed, with an error in a change of 37% (45% among films), against a bar of 15% and 90% for predicting no change", "least_change_taken_as_resolved": "57%"}, "Tauc gap": {"bar": "missed, with an error in a change of 23%, against a bar of 9% and 39% for predicting no change", "least_change_taken_as_resolved": "26%"}, "mean bond length": {"bar": "missed, with an error in a change of 2.7% among films, against a bar of 2% and 22% for predicting no change", "least_change_taken_as_resolved": "4%"}, "mean coordination number": {"bar": "missed, with an error in a change of 13% (15% among films), against a bar of 10% and 69% for predicting no change", "least_change_taken_as_resolved": "17%"}}}, "atoms_in_the_cell": {"Ba": 12, "O": 62, "Si": 19, "Ti": 6}, "density_g_per_cm3": 3.949, "youngs_modulus_gpa": 66.479, "mean_coordination": 5.541, "mean_bond_length_angstrom": 2.234, "formation_energy_ev_per_atom": -3.189, "static_dielectric_constant": 9.727, "refractive_index": 1.742, "tauc_gap_ev": 4.571, "bulk_modulus_gpa": 56.484, "shear_modulus_gpa": 25.494, "electronic_dielectric_constant": 2.964, "hse06_gap_between_levels_at_gamma_ev": 4.371, "failures": [], "structure_from_the_learned_potential": {"cubic_cell_side_angstrom": 11.418, "positions_angstrom": {"Ba": [[11.085, 10.695, 8.404], [4.591, 7.581, 3.218], [2.239, 4.573, 5.195], [3.872, 10.543, 9.06], [2.305, 1.59, 0.919], [5.3, 7.078, 10.59], [10.86, 10.607, 1.453], [6.595, 10.486, 0.361], [7.306, 1.687, 7.384], [9.349, 5.789, 4.369], [1.89, 0.19, 5.169], [10.054, 6.696, 11.185]], "O": [[8.189, 4.296, 9.244], [1.868, 2.915, 9.87], [9.241, 3.787, 0.232], [3.965, 9.308, 6.451], [4.963, 6.514, 5.634], [4.934, 5.652, 1.588], [4.178, 9.341, 0.128], [11.331, 4.697, 1.26], [6.701, 4.898, 4.82], [0.249, 0.867, 3.302], [3.471, 5.131, 9.788], [0.463, 8.222, 3.878], [8.026, 8.835, 6.3], [4.854, 2.932, 4.004], [8.317, 8.769, 3.654], [2.358, 4.422, 0.567], [2.24, 7.705, 10.93], [5.148, 5.99, 7.9], [6.437, 0.471, 2.874], [11.127, 1.949, 0.661], [1.695, 10.351, 11.341], [10.113, 1.959, 5.224], [2.447, 6.111, 7.538], [7.921, 11.134, 4.982], [5.565, 3.892, 6.784], [2.363, 8.689, 2.004], [4.721, 0.27, 5.443], [8.712, 6.72, 2.029], [10.091, 3.156, 2.816], [6.501, 8.289, 1.752], [5.256, 2.974, 9.28], [5.986, 9.468, 4.772], [9.492, 8.523, 8.361], [1.913, 0.593, 8.073], [11.139, 4.469, 5.639], [9.9, 5.942, 8.169], [10.965, 7.364, 6.2], [9.099, 3.65, 6.867], [3.002, 3.391, 7.503], [2.279, 7.531, 5.513], [8.803, 9.229, 1.036], [6.151, 10.572, 7.29], [6.768, 3.822, 2.453], [3.505, 0.525, 2.955], [8.546, 11.092, 8.504], [0.428, 7.774, 8.665], [11.384, 7.988, 1.341], [7.554, 5.777, 7.031], [6.782, 8.996, 9.502], [3.508, 8.006, 8.675], [1.653, 6.2, 2.576], [11.012, 2.441, 7.923], [6.86, 4.806, 11.411], [9.095, 0.867, 3.004], [0.953, 5.463, 9.957], [5.02, 3.107, 0.598], [1.757, 3.551, 2.891], [4.913, 0.811, 10.763], [1.081, 2.418, 6.114], [0.678, 9.676, 6.174], [7.21, 2.276, 10.742], [7.292, 2.25, 4.541]], "Si": [[5.208, 10.212, 6.028], [5.819, 4.412, 1.247], [10.824, 3.038, 6.328], [5.525, 2.259, 10.705], [8.703, 4.9, 7.794], [1.068, 7.741, 2.427], [7.636, 9.493, 4.921], [1.448, 4.711, 1.882], [10.393, 1.751, 3.631], [8.085, 8.192, 2.063], [2.602, 9.075, 0.35], [0.81, 8.233, 5.505], [10.511, 7.411, 7.78], [6.369, 3.552, 4.009], [7.717, 0.826, 3.815], [7.921, 3.754, 10.746], [10.472, 3.275, 1.205], [2.111, 4.424, 10.382], [6.016, 5.445, 6.413]], "Ti": [[4.874, 1.07, 3.77], [3.692, 7.316, 6.941], [7.768, 9.537, 8.129], [1.497, 2.302, 8.012], [4.358, 4.234, 8.261], [1.98, 6.914, 9.215]]}}, "structure_relaxed_by_dft": {"cubic_cell_side_angstrom": 11.332, "positions_angstrom": {"Ba": [[11.095, 10.507, 8.594], [4.502, 7.596, 3.189], [2.306, 4.538, 5.13], [3.856, 10.483, 8.978], [2.273, 1.54, 0.914], [5.224, 7.052, 10.558], [10.754, 10.483, 1.453], [6.56, 10.444, 0.337], [7.326, 1.659, 7.326], [9.307, 5.755, 4.294], [1.868, 0.16, 5.162], [9.931, 6.598, 11.067]], "O": [[8.095, 4.169, 9.116], [1.897, 2.847, 9.818], [9.167, 3.785, 0.2], [3.935, 9.263, 6.376], [4.921, 6.494, 5.574], [4.88, 5.634, 1.615], [4.1, 9.32, 0.137], [11.258, 4.676, 1.231], [6.672, 4.911, 4.783], [0.287, 0.849, 3.246], [3.436, 5.112, 9.702], [0.394, 8.175, 3.863], [8.027, 8.754, 6.26], [4.809, 2.968, 3.97], [8.304, 8.716, 3.588], [2.373, 4.392, 0.577], [2.237, 7.58, 10.885], [5.119, 5.99, 7.842], [6.39, 0.46, 2.843], [11.028, 1.926, 0.615], [1.578, 10.221, 11.138], [10.057, 1.938, 5.168], [2.426, 6.042, 7.465], [7.907, 11.06, 4.95], [5.565, 3.887, 6.738], [2.264, 8.691, 1.985], [4.724, 0.303, 5.401], [8.567, 6.624, 1.976], [10.016, 3.146, 2.778], [6.413, 8.272, 1.737], [5.223, 2.961, 9.231], [5.982, 9.39, 4.735], [9.39, 8.393, 8.393], [1.88, 0.573, 8.001], [11.108, 4.468, 5.545], [9.858, 5.842, 8.155], [10.847, 7.286, 6.177], [9.041, 3.652, 6.723], [3.016, 3.335, 7.434], [2.24, 7.488, 5.462], [8.728, 9.121, 0.951], [6.137, 10.495, 7.243], [6.753, 3.809, 2.422], [3.472, 0.498, 2.944], [8.518, 10.989, 8.523], [0.429, 7.707, 8.631], [11.244, 7.87, 1.327], [7.525, 5.787, 6.986], [6.693, 8.933, 9.447], [3.447, 7.961, 8.608], [1.652, 6.164, 2.589], [10.934, 2.506, 7.863], [6.782, 4.775, 11.289], [9.04, 0.858, 2.941], [0.921, 5.37, 9.867], [4.955, 3.096, 0.629], [1.731, 3.497, 2.876], [4.797, 0.808, 10.722], [1.094, 2.406, 6.05], [0.638, 9.596, 6.203], [7.139, 2.219, 10.714], [7.244, 2.249, 4.504]], "Si": [[5.198, 10.154, 5.973], [5.772, 4.403, 1.247], [10.764, 3.046, 6.247], [5.452, 2.239, 10.656], [8.647, 4.852, 7.714], [1.016, 7.684, 2.421], [7.636, 9.415, 4.88], [1.448, 4.678, 1.879], [10.342, 1.735, 3.577], [7.999, 8.121, 2.014], [2.53, 9.003, 0.321], [0.76, 8.174, 5.487], [10.424, 7.325, 7.759], [6.338, 3.562, 3.979], [7.674, 0.827, 3.777], [7.839, 3.703, 10.646], [10.391, 3.261, 1.168], [2.102, 4.364, 10.315], [5.993, 5.453, 6.366]], "Ti": [[4.838, 1.1, 3.727], [3.653, 7.289, 6.877], [7.729, 9.453, 8.101], [1.482, 2.288, 7.949], [4.348, 4.21, 8.193], [1.978, 6.814, 9.153]]}}, "run_times": ["melt and quench on the learned potential PET-MAD-S 1.6 (with VASP's single points, to correct its pressure), 6 runs (99 to 101 atoms): 5,799 to 6,661 s each on 4 vCPUs (AMD EPYC, Intel Xeon).", "r²SCAN+rVV10 relaxation in VASP, 6 runs (99 to 101 atoms): 380 to 3,489 s each on 16 vCPUs (AMD EPYC, Intel Xeon).", "r²SCAN response to a field in VASP, 4 runs (99 to 101 atoms): 896 to 2,699 s each on 16 vCPUs (AMD EPYC, Intel Xeon).", "r²SCAN response to a field in VASP (again, by damped steps, as the Born charges had missed their sum rule) (99 atoms): 2,533 s on 16 vCPUs (AMD EPYC).", "r²SCAN+rVV10 force constants in VASP, 4 runs (99 to 101 atoms): 518 to 901 s each on 16 vCPUs (AMD EPYC, Intel Xeon).", "r²SCAN+rVV10 elastic constants in VASP, 6 runs (99 to 101 atoms): 1,002 to 1,809 s each on 16 vCPUs (AMD EPYC).", "HSE06 levels in VASP, 4 runs (99 to 101 atoms): 192 to 333 s each on 16 vCPUs (AMD EPYC, Intel Xeon).", "r²SCAN optical spectrum in VASP, 4 runs (99 to 101 atoms): 847 to 978 s each on 16 vCPUs (AMD EPYC, Intel Xeon)."]}